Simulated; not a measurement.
{"formula": "Li2PbPaCl8", "space_group": "P-1", "property": "refractive index and optical absorption", "method": {"name": "r²SCAN+rVV10 by independent particles, moved to HSE06's gap, without excitons, local fields, phonons or spin–orbit coupling", "program": "dft", "known_error": "We have no test on magnets, and in our tests on 54 other crystals with direct gaps over 1.2 eV, it missed the refractive index measured below the gap by 3% on average."}, "notes": ["Spin–orbit coupling, which is left out, splits a partly filled f shell, and may change the gap and this spectrum markedly.", "The onsets share the error of HSE06's gap. We have no test on such magnets, and in our tests on four magnetic dioxides of actinides HSE06 missed the measured gap by 0.3 eV on average.", "Coordinates of k are in the reciprocal axes of the conventional cell.", "The remaining notes are on the crystal's structure and ground state.", "Few compounds of Pa have been made, so a missing competing phase is likelier than usual.", "A partly filled 5f shell has several states in r²SCAN, and a calculation can end in one that is up to 0.1 eV per atom above the lowest, with another gap and another ranking of the magnetic orders.", "r²SCAN puts the filled 5f levels of protactinium too high and the empty ones too low, so the real gap may be much wider than r²SCAN's, as it was by 1.5 to 2 eV in our tests of three dioxides.", "With spin–orbit coupling a gap in r²SCAN+rVV10 is usually too narrow, so it needn't be nearer the real one than the gap without.", "r²SCAN+rVV10 can choose the wrong magnetic order, or give one to a crystal that really has none."], "caution": "Some of these results are doubtful; see the notes after them.", "structure": {"cell": {"a": 6.319, "b": 6.547, "c": 8.536, "alpha": 71.74, "beta": 90.28, "gamma": 79.43}, "sites": [["Li", "2i", 0.4593, 0.3606, 0.1743], ["Pb", "1a", 0, 0, 0], ["Pa", "1b", 0, 0, 0.5], ["Cl", "2i", 0.1171, 0.2366, 0.6734], ["Cl", "2i", 0.1021, 0.2629, 0.2067], ["Cl", "2i", 0.385, 0.7508, 0.5529], ["Cl", "2i", 0.4185, 0.7375, 0.0545]], "relaxed_in": "r²SCAN+rVV10", "starting_structure": "a calculated one from the Alexandria database"}, "values": {"refractive_index_at_long_wavelengths": 1.74, "electronic_permittivity": 3.03, "refractive_index_at_589_nm": 1.77, "refractive_index_at_589_nm_by_polarisation": {"at 32° from b": 1.72, "at 48° from a": 1.79, "at 37° from c": 1.8}, "birefringence_at_long_wavelengths": 0.068, "birefringence_at_589_nm": 0.074, "abbe_number": 40, "onset_of_direct_absorption_at_1_per_μm_eV": 4.52, "onset_above_band_gap_eV": 1.21, "onset_of_direct_absorption_at_10_per_μm_eV": 6.63, "direct_absorption_at_589_nm_per_μm": 0, "efficiency_of_an_ideal_solar_cell_0.5_μm_thick_by_direct_absorption_percent": 0.2}, "ground_state": {"method": "r²SCAN+rVV10", "program": "dft", "energy_above_hull_meV_per_atom": 60, "magnetic_order": "ferromagnetic", "kind_of_order_is_decided_in_this_method": false}, "notes_on_the_results": {"notes": ["Every transition is moved up by 2.05 eV, which makes the least direct gap 3.31 eV, as in HSE06. That is also its band gap.", "The transition across r²SCAN+rVV10's least direct gap, at the zone-boundary point k = (0.5, 0, −0.5), is forbidden or nearly so: its Kane energy 2|p|²/m is under 0.01 eV. No transition at that point up to 3.0 eV higher has a mean Kane energy of 1 eV.", "Direct absorption that is under 1 per μm, but can still matter in a thick piece, begins at the least direct gap of 3.31 eV.", "Some polarisation reaches 1 per μm at 4.47 eV, and at 4.94 eV all of them do, a spread of 0.47 eV. The first polarisation lies at 37° from a and the last at 57° from a, 20° apart.", "Up to 10 eV, the mean ε₂, smoothed by 0.1 eV, has peaks of 0.22 at 5.0 eV, 5.5 at 8.0 eV and 5.0 at 8.6 eV.", "The shift exceeds the gap that it corrects, so the strength of the absorption near the edge is uncertain. Where that absorption is strong, the index is uncertain too, even at long wavelengths. In a magnet one shift for all transitions is crude, and those within an ion's own shell, which colour many such crystals, are missing. With Pb and Pa, spin–orbit coupling could lower the edge by anything from almost nothing to about 1.2 eV, and no value from this spectrum is corrected for that. If p, d or f levels of Pb and Pa form a band edge, spin–orbit coupling mixes them, which can brighten a weak or forbidden transition, though not one that parity forbids, and can shrink the spread between polarisations. r²SCAN+rVV10 misplaces the f levels of Pa, so the transitions from or to them are unreliable.", "The remaining notes are on the crystal's structure and ground state.", "The ground state's moments on protactinium are the spins alone, without the orbital moments that spin–orbit coupling brings. The real moments on protactinium, and their order, may be quite different, or they may vanish.", "The magnetic order is undecided, since the lowest states are too close to rank with confidence."]}, "run_times": {"this_property": ["HSE06 single point with band energies, 2 runs (12 atoms, 24 k-points, bands at 4 k-points, spin-polarised): 3.9 to 7.0 min each on 16 vCPUs (Intel Xeon).", "PBEsol+U single point, 2 runs (12 atoms, 12 k-points, spin-polarised): 13 to 32 s each on 4 vCPUs (Intel Xeon).", "PBEsol+U search for the lowest filling of the orbitals (12 atoms, 12 k-points, spin-polarised, light settings): 71 s on 4 vCPUs (Intel Xeon).", "r²SCAN+rVV10 single point with independent-particle optics, 2 runs (12 atoms, 120 k-points, spin-polarised): 2.7 min (1 k-point for the optics, 31 empty bands) and 15 min (71 empty bands, k·p interpolation between the k-points) on 16 vCPUs (Intel Xeon).", "Together these used 7.9 vCPU-hours."]}}